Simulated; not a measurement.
{"formula": "C4H12N2S2Zn", "space_group": "C2/c", "property": "effective masses", "method": {"name": "r²SCAN+rVV10 without spin–orbit coupling or phonons, as the bare bands' conductivity masses, averaged over each edge's carriers at 300 K", "program": "The DFT code and BoltzTraP2 26.3.1"}, "notes": ["A carrier's mass is the harmonic mean over directions.", "The distance to the next band is the least at one k-point, among the states within 0.1 eV of the edge.", "Coordinates of k are in the reciprocal axes of the conventional cell.", "The remaining notes are on the crystal's structure and ground state.", "In a crystal of molecules, the gap in r²SCAN+rVV10 was typically 35 to 45% narrower than by G₀W₀ in our tests."], "caution": "Some of these results are doubtful; see the notes after them.", "values": {"electron_mass_mₑ": 1.6, "electron_masses_by_direction_mₑ": {"along c": 0.88, "along b": 1.4, "normal to the bc plane": 16}, "electron_density_of_states_mass_mₑ": 2.5, "effective_density_of_conduction_states_at_300_K_per_cm3": 1e+20, "conduction_bottom_at": "near k = (0.5, 0, 0)", "distance_to_the_next_conduction_band_eV": 0.21, "hole_mass_mₑ": 6.6, "hole_masses_by_direction_mₑ": {"along b": 4.5, "at 2° from c": 5.2, "at 2° from the normal to the bc plane": 23}, "hole_density_of_states_mass_mₑ": 11, "effective_density_of_valence_states_at_300_K_per_cm3": 9.2e+20, "valence_top_at": "near k = (0.21, 0.48, −0.11)", "distance_to_the_next_valence_band_eV": 0.0}, "structure": {"cell": {"a": 17.914, "b": 4.822, "c": 9.911, "beta": 107.48}, "sites": [["N", "8f", 0.0829, 0.034, 0.3799], ["H", "8f", 0.0744, 0.0935, 0.4733], ["H", "8f", 0.0833, 0.2159, 0.3257], ["H", "8f", 0.163, 0.2757, 0.9751], ["H", "8f", 0.1688, 0.0116, 0.6984], ["H", "8f", 0.2073, 0.0464, 0.4554], ["H", "8f", 0.226, 0.2969, 0.7828], ["Zn", "4e", 0, 0.7797, 0.25], ["C", "8f", 0.1599, 0.099, 0.9044], ["C", "8f", 0.1696, 0.1938, 0.7645], ["S", "8f", 0.0917, 0.4306, 0.6668]], "relaxed_in": "r²SCAN+rVV10", "starting_structure": "a measured one from the Crystallography Open Database"}, "ground_state": {"method": "r²SCAN+rVV10", "program": "dft", "energy_above_hull_meV_per_atom": 107, "magnetic_order": "none"}, "notes_on_the_results": {"notes": ["HSE06 puts the valence top at zone-boundary point k = (0.5, 0.5, 0), so the holes' masses may differ from these.", "A check of the slopes at some points suggests that the interpolation makes the holes about 8% too heavy.", "The remaining notes are on the crystal's structure and ground state.", "Its volume ends 6% smaller than in the measured structure from which it began. The calculation leaves out thermal and zero-point expansion."], "on_the_method": {"known_error": "We have no test on crystals of molecules or on bands as narrow as its holes', whose masses depend strongly on the functional, and whose real carriers often hop as small polarons."}}, "run_times": {"this_property": ["r²SCAN+rVV10 single point with band energies, 6 runs (42 atoms, 24 k-points): from 4 s (bands at 2 k-points) to 20 s (bands at 320 k-points) on 16 vCPUs (AMD EPYC), summing to 81 s.", "BoltzTraP2, band interpolation and Boltzmann transport (42 atoms, 7 bands, 547 irreducible k-points): 7 s on 4 vCPUs (AMD EPYC).", "Together these used 22 vCPU-minutes."]}}